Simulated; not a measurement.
{"step": "Ta(N(CH3)2)2(NH3)* → Ta(N(CH3)2)(NH3)* + N(CH3)2*", "face": "ε-TaN(10-11)", "about": "Part of a network of reactions for the thermal atomic layer deposition of TaN on itself. The slab was cut from the crystal at rev-vdW-DF2's lattice (a = 5.210, c = 2.913 Å), and is 9.2 Å thick, with its lowest 58% of atoms held and N outermost. In rev-vdW-DF2 it had the lowest surface energy of 12 endings with the film's own formula, of 4 low-index faces that aren't polar, each in its smallest cell. In rev-vdW-DF2's tests of this slab with Cl, CO and an adatom, a finer k-mesh than the energies' moved an energy of adsorption by up to 0.02 eV (0.7%), a wider cell (where the site was the same) by 0.006 eV (0.3%), and more held layers by 0.03 eV (1.1%), where the percentages are of those energies' mean size. Vibrations are taken on a rigid slab, so by the reduced mass the stretch of a bond to one of its N, other than H's, can be a quarter or more too low. The film is taken to be this form of the crystal, though it may grow in another, or be amorphous.", "method": "Plane-wave PAW DFT in our DFT code. rev-vdW-DF2 made the structures and vibrations, from starts that learned potentials proposed, and r²SCAN+rVV10, optB88-vdW and RPBE are single points on those structures. optB88-vdW is close kin to rev-vdW-DF2, so their agreement shows little, and RPBE has no dispersion, so it binds large fragments too weakly. A star marks what is adsorbed. Each fragment is alone in its cell on a clean face, where a film that grows is crowded and rough. Energies are electronic, with no zero-point energy unless they say so. The slab is Ta48N48, with its lowest 56 atoms held, in a cell of 1.12 nm² by 27.5 Å, with a dipole correction. Its k-mesh is 2×2 shifted for structures and 3×3 shifted for energies, which are extrapolated from a Gaussian smearing of 0.2 eV. Each energy had a search for lower electronic states. rev-vdW-DF2's also tested for a magnet, and the other methods have spin only where it found one. Wavenumbers are with the slab held still, so by the reduced mass the stretch of a bond to one of its atoms is too low, by up to about half where that atom is much the lighter. Reactants and products are each at their lowest found, and apart, from runs that aren't among those timed here. Atoms count as bonded within 1.22 times the sum of their covalent radii plus 0.1 Å, and hollows of different stacking aren't told apart.", "search": "The learned potential PET-MAD began 18 scans and 40 guesses with the bonds half made, and refined the lowest, which it also tried at 24 other places. Another learned potential climbed from 32 copies of the lowest tops. DFT tried 4 of the lowest paths, and a lower one may exist. Moves between sites and conformers are taken to be faster than the step. One calculator jumped between all these structures, which is the likely cause of any warning on its trajectory's energy.", "known_errors": ["Against 15 barriers of small molecules on Ru, Rh, Ir and NiAl, derived from measurements (three are those of functionals that match molecular beams, one of them RPBE), the mean absolute error was 0.41 eV (46% of the mean size) in rev-vdW-DF2, 0.50 (55%) in r²SCAN+rVV10, 0.35 (39%) in optB88-vdW and 0.16 (18%) in RPBE. On average rev-vdW-DF2 put the 7 from the gas 0.56 eV (77%) too low, the 5 splittings on the surface 0.29 eV (31%) too low and the 3 recombinations 0.28 eV (22%) too high. In rev-vdW-DF2, 29 differences between them of over 0.2 eV (0.87 on average) were 58% off, and 86% had the right sign. So rev-vdW-DF2 missed our pass mark (0.2 eV and 25%, with differences under 50% off and 85% right in sign). RPBE met it. Trends between faces are barely tested. No measured case had a halogen, a precursor or a large ligand, or was on Mo or a silicide.", "In all 26 whole reactions that were checked against tabulated enthalpies (of metal halides, carbonyls and RuO₄), all four methods put the way from the gaseous precursor to the film too far uphill, by a mean 1.6 to 1.9 eV a molecule (47% to 57% of the mean size). Their spread doesn't show this error, and how it's shared among the steps is unknown.", "A random 162 steps were searched again on PET-MAD alone, about three times as hard and from another seed. In rev-vdW-DF2 its top was over 0.1 eV lower (about 14% of a typical barrier) in 24, and that much higher in 11. Only 10 of the lower ones were converged saddles that lead to the products, and those were at most 0.5 eV lower.", "As a test of the program alone, VASP made r²SCAN+rVV10 single points on the same structures for 1099 steps of smaller fragments without spin. Its barriers differed from our DFT code's by a mean 0.004 eV (0.6% of their mean size), and by at most 0.03."], "outcome": "The top is a saddle that was converged on DFT's forces, with a negative curvature along its mode. DFT relaxations from its two sides gave the structures before and after it. Those could stop at 0.05 eV/Å, so either may be a shelf and no true minimum.", "top_above_the_reactants_eV": {"rev-vdW-DF2": 0.85, "r²SCAN+rVV10": 0.94, "optB88-vdW": 0.8, "RPBE": 0.59, "range": "0.35 eV, 44% of their mean size (0.14 eV without RPBE)"}, "reaction_energy_eV": {"rev-vdW-DF2": -0.03, "r²SCAN+rVV10": -0.01, "optB88-vdW": -0.04, "RPBE": -0.6, "range": "0.59 eV, 347% of their mean size (0.03 eV without RPBE)", "signs": "too near zero to tell"}, "rates": {"about": "By transition-state theory, at kT/h over the highest in free energy of the top and the two sides, with no tunnelling, diffusion or count of equivalent paths. Where two fragments meet, a constant is per site, and is to be multiplied by both coverages. The adsorbate's atoms vibrate harmonically on a rigid slab, with imaginary modes and those under 50 cm⁻¹ raised to that, which understates the entropy of what is loosely bound.", "°C": [200, 300, 400], "forward": {"rev-vdW-DF2_zero_point_change_to_the_top_eV": -0.06, "rev-vdW-DF2_prefactor_over_the_top_at_300_°C_per_s": "4.2e+13", "log10_rate_constant_per_s": {"rev-vdW-DF2": [5.2, 6.7, 7.8], "r²SCAN+rVV10": [4.3, 5.9, 7.1], "optB88-vdW": [5.7, 7.1, 8.1], "RPBE": [8.0, 9.0, 9.8], "range": [3.7, 3.1, 2.7], "range_without_RPBE": [1.4, 1.2, 1.0]}}, "backward": {"rev-vdW-DF2_zero_point_change_to_the_top_eV": -0.04, "rev-vdW-DF2_prefactor_over_the_top_at_300_°C_per_s": "3.0e+11", "log10_rate_constant_per_s": {"rev-vdW-DF2": [2.6, 4.1, 5.2], "r²SCAN+rVV10": [1.8, 3.5, 4.7], "optB88-vdW": [2.9, 4.4, 5.4], "RPBE": [-0.8, 1.4, 2.8], "range": [3.7, 3.0, 2.6], "range_without_RPBE": [1.1, 0.9, 0.7]}}}, "in_rev-vdW-DF2": {"apart": {"Ta(N(CH3)2)2(NH3)*": "Ta to 1 N and 4 Ta; N to 1 Ta (×2)", "Ta(N(CH3)2)(NH3)*": "Ta to 2 N and 4 Ta", "N(CH3)2*": "N to 1 Ta"}, "along_the_path": {"before": {"eV_against_the_top_on_the_structures_mesh": -0.86, "parting_Ta1–N15_Å": 2.2, "bonded": "Ta to 1 N and 4 Ta; N to 1 Ta (×2)"}, "top": {"eV_against_the_top_on_the_structures_mesh": 0.0, "parting_Ta1–N15_Å": 3.36, "bonded": "Ta to 1 N and 4 Ta; N to 1 Ta (×2)"}, "after": {"eV_against_the_top_on_the_structures_mesh": -0.14, "parting_Ta1–N15_Å": 3.99, "bonded": "Ta to 1 N and 4 Ta; N to 1 Ta; N to 2 Ta"}}, "at_the_top": {"bonds_to_the_slab_Å": {"Ta1–N(s)": [2.15], "Ta1–Ta(s)": [2.65, 2.98, 2.98, 2.99], "N6–Ta(s)": [2.21], "N15–Ta(s)": [2.07]}, "own_bonds_Å": {"Ta1–C2": 2.58, "Ta1–H4": 2.11, "C2–H4": 1.16, "Ta1–N6": 2.19, "C2–N6": 1.46, "N6–C7": 1.47, "C11–N15": 1.45, "N15–C16": 1.46, "Ta1–N20": 2.34}, "bader_charge_e": -0.25, "bader_charges_e": {"Ta1": 0.87, "C2": 0.26, "N6": -1.18, "C7": 0.32, "C11": 0.33, "N15": -1.16, "C16": 0.34, "N20": -1.08}, "work_function_eV": {"clean": 4.28, "with_it": 2.68}, "d_band_centre_of_the_bonded_atoms_when_clean_eV": 0.9, "largest_move_of_a_slab_atom_Å": 0.28, "wavenumbers_cm-1": "53i 35 85 94 99 108 110 137 139 157 163 174 198 213 232 243 282 286 295 314 321 330 404 508 509 524 570 881 930 1019 1027 1055 1072 1104 1106 1122 1127 1166 1179 1210 1265 1373 1383 1398 1403 1413 1419 1421 1432 1433 1451 1541 1572 1591 2292 2781 2821 2877 2882 2909 2926 2959 2977 2987 3028 3037 3248 3342 3433", "structure_Å": "Ta1 0.00 0.00 1.12; C2 -1.54 1.66 2.35; H3 -1.49 1.68 3.45; H4 -1.82 0.57 2.03; H5 -2.43 2.19 1.98; N6 -0.30 2.08 1.73; C7 0.62 2.71 2.69; H8 0.29 3.73 2.95; H9 1.62 2.78 2.25; H10 0.66 2.13 3.63; C11 -0.15 -3.94 2.30; H12 0.76 -4.26 1.77; H13 0.16 -3.34 3.20; H14 -0.66 -4.84 2.69; N15 -1.03 -3.18 1.43; C16 -2.22 -2.78 2.17; H17 -2.74 -3.66 2.59; H18 -2.93 -2.24 1.53; H19 -1.94 -2.12 3.02; N20 1.41 -0.51 2.91; H21 2.29 -0.71 2.41; H22 1.61 0.16 3.65; H23 1.14 -1.40 3.36; Ta(s) 1.06 0.07 -1.31; Ta(s) -2.30 0.04 -0.78; Ta(s) -0.36 -2.53 -0.42; Ta(s) -0.23 2.55 -0.43; N(s) 1.34 -1.44 0.23"}}, "run_times": ["a search for a fragment's poses with the learned potential PET-MAD (119 atoms): 1,361 s on 16 vCPUs (AMD EPYC).", "a search for a step's saddles with the learned potential PET-MAD (119 atoms): 2,779 s on 16 vCPUs (Intel Xeon).", "rev-vdW-DF2 search for a saddle and its ends in our DFT code, with the learned potential PET-MAD choosing the steps, 2 runs (119 atoms): 1,023 to 3,287 s each on 16 vCPUs (AMD EPYC, Intel Xeon).", "rev-vdW-DF2 relaxation of a slab in our DFT code (96 atoms): 72 s on 16 vCPUs (AMD EPYC).", "rev-vdW-DF2 single point on a slab in our DFT code, with a search for lower electronic states, 3 runs (96 to 119 atoms): 88 to 1,248 s each on 16 vCPUs (AMD EPYC, Intel Xeon).", "r²SCAN+rVV10 single point on a slab in our DFT code, with a search for lower electronic states, 2 runs (96 to 119 atoms): 280 to 324 s each on 16 vCPUs (AMD EPYC).", "optB88-vdW single point on a slab in our DFT code, with a search for lower electronic states, 2 runs (96 to 119 atoms): 127 to 473 s each on 16 vCPUs (Intel Xeon).", "RPBE single point on a slab in our DFT code, with a search for lower electronic states, 2 runs (96 to 119 atoms): 103 to 139 s each on 16 vCPUs (Intel Xeon).", "searches for saddles and their ends with a learned potential, and not DFT (119 atoms): 36 s on one shared H100.", "rev-vdW-DF2 force constants of an adsorbate by finite differences in our DFT code, 4 runs (119 atoms): 1,150 to 1,617 s each on 16 vCPUs (AMD EPYC, Intel Xeon)."]}